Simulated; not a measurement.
{"property": "core-level binding energies and their shifts (XPS)", "surface": "bare Si(100), with buckled dimers (p(2×2))", "species": "MeNH2 (methylamine), adsorbed whole. Its N is bonded to 1 Si of the surface.", "structure_from": "r²SCAN+rVV10 in our DFT code relaxed it, after a search with a learned potential. It's the lowest structure found in which the adsorbate stays whole, and its reactions, which may lead lower, weren't searched for. In that functional it lies at -1.92 eV from the clean slab and the free adsorbate.", "series": ["Core levels after adsorption of ammonia and the methylamines on bare Si(100), with buckled dimers (p(2×2)), changing the number of methyl groups", "Core levels after adsorption of ammonia and the primary amines, RNH2, on bare Si(100), with buckled dimers (p(2×2)), changing the group R", "Core levels after adsorption of MeNH2 on Si(100), changing how the surface is ended"], "slab": "The slab was cut from the bulk crystal, with 7 atomic layers and an H-capped back. The lowest 2 layers and their H are held. Here its cell has 56 Si, 21 H, C and N in all, on 1.18 nm², which makes 0.85 of the added species per nm². The p(2×2) buckling stands in for the real face's closely related c(4×2).", "definition": "A binding energy is the energy that takes one electron out of that atom's core shell, with the other electrons relaxed and the nuclei held, as in the main line of an X-ray photoelectron spectrum (XPS). It counts from the clean face's vacuum level, with the substrate's own lines held where they are on the clean face, as spectra are aligned in practice. A measured spectrum counts from the sample's Fermi level, and so lies several eV lower, so it's the distances between the lines here, the substrate's included, that compare with one. A shift is this line less the other, so that a positive one is a higher binding energy. Its initial-state part is the change in the depth of the shell's Kohn–Sham level without a hole, and its final-state part is the rest, which is negative where the hole is better screened. Satellites, multiplets and vibrations are left out.", "method": "Plane-wave PAW DFT in VASP 6.6.1, in r²SCAN, HSE06 and PBEsol, all on that one structure, with a cutoff of 450 eV, real-space projectors, Gaussian smearing of 0.05 eV, a shifted 2×2 mesh, and the Coulomb kernel cut off across the vacuum. The PAW files are Si_GW, H, C and N_GW. Each energy is the difference of two self-consistent total energies, with and without the hole (ΔSCF). The hole is spherical and has no spin, and the rest of the core is frozen. The runs have no spin. The electron leaves the slab. Our own classical correction turns the thin slab, with a hole in every cell, into a thick solid with one hole. It treats the hole as a charge in a layered dielectric (after Komsa and Pasquarello, Phys. Rev. Lett. 110, 095505, 2013), whose permittivity is the slab's own answer to a field in r²SCAN. With a hole the bands' fillings are held, with few or no empty bands, so VASP's warnings of too few bands and of their order are expected. The energy is minimised until a step gains under 3 meV, or for at most 16 steps (twice, if those still gain over 30), in PBEsol from the ground state's orbitals, and then in each other functional from the last one's. That aims at the state which grows out of the ground state, though where the hole pulls an empty level down, electrons can drift into it. HSE06 took one point of that mesh, plus r²SCAN's change from there to the whole mesh. Charges are Bader's, from critic2, and count the hole's own. They're only a rough guide to a shift, since a hole makes its atom's basin swell, and the border between two atoms of one element moves easily. So a species' gain of Bader electrons overstates what the hole draws from the slab, most of all where its atom is bonded to the surface. A bond here is a distance within about 0.4 Å of the sum of two covalent radii.", "scale": "The calculation gives only differences, so each functional is made to match one measured line of each element, which no shift depends on: N 1s at 405.52 eV in NH3 gas (as given by Jana and Herbert, 2023); C 1s at 290.84 eV in CH4 gas (as given by Wang and Chong, 2025); Si 2p3/2 at 107.1 eV in SiH4 gas (our estimate from the 107.3 eV that Ozaki et al., 2016 give for Si 2p, which we take for the doublet's centre).", "known_errors": "Our lab check was on bare and ended faces of Si, Ge, diamond and SiC, small organic molecules on Si and Ge, and bare III–V faces. r²SCAN missed 31 measured shifts between two lines of one element in one sample by 0.12 eV on average, or 25% of their mean size (HSE06 by 0.12 eV and PBEsol by 0.14 eV), and by 0.6 at most, and had the right sign in 24 of the 25 of 0.2 eV or more. It missed 6 distances between lines of unlike elements by 0.17 eV on average, or 0.06% (HSE06 by 0.16 eV and PBEsol by 0.24 eV), and by 0.3 at most. In a change of those from one species or surface to another it missed by 0.23 eV, or 25% of the changes' mean size. That met our own marks. On the molecules by which we chose the PAW files, r²SCAN's shifts differed on average from those of all-electron PySCF, whose whole core relaxes, by 0.04 eV for N (1%; 8 molecules; 0.02 eV in the final-state part alone), 0.05 eV for C (1%; 10 molecules; 0.03 eV in the final-state part alone) and 0.18 eV for Si (7%; 6 molecules; 0.11 eV in the final-state part alone). In tests on a few insulators and semiconductors, a line moved by 0.03 eV on average and 0.16 at most with the holes twice as far apart, at the same coverage (21 holes, in PBEsol); by 0.03 eV on average and 0.10 at most with a thicker slab (9 holes, in PBEsol); by 0.01 eV on average and 0.08 at most with a finer k-mesh (15 holes, in PBEsol); by 0.03 eV on average and 0.13 at most with a cutoff of 600 eV and exact projectors (9 holes, in r²SCAN). No shift of a surface species from a free molecule was checked against measurements, and such a one also has the error of the face's vacuum level. The lines are for this coverage, and include the field of the species in the other cells. In three PBEsol tests outside metals, a quarter of the coverage moved a line by 0.14 to 0.37 eV, or 14 to 27% of the species' change to the vacuum level. A line also depends on its structure: bonds 0.02 Å shorter moved one molecule's Hf 4f by 0.22 eV.", "substrate": {"about": "Its own lines are of a hole on one atom near the clean slab's middle, which is only 4 Å under its outermost atoms, moved by their initial-state shifts to the mean of that element's atoms there.", "binding_energy_eV": {"Si 2p3/2": {"r²SCAN": 104.24, "HSE06": 104.29, "PBEsol": 104.34}}, "standard_deviation_of_those_atoms'_levels_in_r²SCAN_eV": {"Si": 0.17}, "electronic_permittivity_in_the_slab's_middle_in_r²SCAN": 12.6, "change_of_the_vacuum_level_from_the_clean_face's_in_r²SCAN_eV": -0.94}, "lines": [{"line": "N 1s", "atom": "N1", "which_is": "N in MeNH2, bonded to 2 H and C, and to Si of the surface", "atoms_like_it_with_itself": 1, "bond_lengths_ang": {"H": [1.02, 1.02], "C": [1.49], "surface Si": [1.93]}, "height_over_the_clean_face's_outermost_heavy_atom_ang": 1.3, "binding_energy_eV": {"r²SCAN": 406.6, "HSE06": 406.63, "PBEsol": 406.48}, "shifts": [{"from": "free MeNH2's N bonded to 2 H and C", "eV": {"r²SCAN": 1.51, "HSE06": 1.51, "PBEsol": 1.34}, "initial-state_part_in_r²SCAN_eV": 4.23, "final-state_part_in_r²SCAN_eV": -2.72}], "in_r²SCAN": {"bader_charge_without_and_with_the_hole_e": [-1.43, -1.36], "species'_gain_of_bader_electrons_with_the_hole": 0.27, "correction_for_the_hole's_images_already_included_eV": 2.53}}, {"line": "C 1s", "atom": "C2", "which_is": "C in MeNH2, bonded to 3 H and N", "atoms_like_it_with_itself": 1, "bond_lengths_ang": {"H": [1.09, 1.09, 1.09], "N": [1.49]}, "height_over_the_clean_face's_outermost_heavy_atom_ang": 1.4, "binding_energy_eV": {"r²SCAN": 291.72, "HSE06": 291.73, "PBEsol": 291.55}, "shifts": [{"from": "free MeNH2's C bonded to 3 H and N", "eV": {"r²SCAN": 0.11, "HSE06": 0.11, "PBEsol": -0.06}, "initial-state_part_in_r²SCAN_eV": 2.29, "final-state_part_in_r²SCAN_eV": -2.18}], "in_r²SCAN": {"bader_charge_without_and_with_the_hole_e": [0.28, -0.8], "species'_gain_of_bader_electrons_with_the_hole": 0.22, "correction_for_the_hole's_images_already_included_eV": 2.61}}, {"line": "Si 2p3/2", "atom": "Si3", "which_is": "surface Si bonded to 3 Si, and to N of the species", "atoms_like_it_with_itself": 1, "bond_lengths_ang": {"Si": [2.36, 2.36, 2.4], "species N": [1.93]}, "height_over_the_clean_face's_outermost_heavy_atom_ang": -0.5, "binding_energy_eV": {"r²SCAN": 104.98, "HSE06": 105.04, "PBEsol": 105.02}, "shifts": [{"from": "the substrate's own line", "eV": {"r²SCAN": 0.74, "HSE06": 0.75, "PBEsol": 0.68}, "initial-state_part_in_r²SCAN_eV": 0.58, "final-state_part_in_r²SCAN_eV": 0.16}], "in_r²SCAN": {"bader_charge_without_and_with_the_hole_e": [0.29, -0.57], "correction_for_the_hole's_images_already_included_eV": 2.28}}], "agreement_of_the_functionals": {"shifts_whose_sign_they_agree_on": 2, "shifts_whose_sign_they_disagree_on": 0, "other_shifts_within_0.1_eV_of_zero_in_one_or_more": 1, "their_mean_span": "0.14 eV, or 18% of the shifts' mean size"}, "clean_face's_top_atoms'_binding_energies_in_r²SCAN_eV": ["Si bonded to 3 Si, 0.0 Å deep: 103.74", "Si bonded to 4 Si, 1.5 Å deep: 104.27", "Si bonded to 3 Si, 0.7 Å deep: 104.46"], "structure": {"about": "In Å, with z along the outward normal. The atoms with lines are numbered, and the rest of the species and the slab's nearest atoms follow.", "cell_ang": [[10.872, 0.0, 0.0], [0.0, 10.872, 0.0], [0.0, 0.0, 22.0]], "atoms": ["N1 0.00 0.00 0.00", "C2 -1.06 1.04 0.11", "Si3 0.51 -0.50 -1.80", "H -1.95 0.67 -0.40", "H -1.28 1.26 1.15", "H -0.71 1.94 -0.39", "H -0.29 -0.86 0.47", "H 0.85 0.31 0.47", "Si 1.38 1.44 -2.82", "Si -1.43 -1.37 -2.82", "Si 2.17 -2.16 -1.32", "Si -3.33 3.33 -1.37", "Si -0.12 -2.59 -4.34", "Si 2.60 0.13 -4.34", "Si -4.21 1.64 -2.80", "Si -1.63 4.21 -2.80", "Si 3.02 2.38 -1.36", "Si -2.37 -3.01 -1.36", "Si 1.25 -3.79 -2.80", "Si 3.80 -1.24 -2.80"]}, "run_times": ["the ground state of a slab in VASP, in PBEsol and then r²SCAN, with its answer to a field (79 atoms): 432 s on 16 vCPUs (AMD EPYC).", "the ground state of a slab in VASP, in PBEsol and then r²SCAN and then HSE06 (79 atoms): 755 s on 16 vCPUs (AMD EPYC).", "a core hole of a slab in VASP, in PBEsol and then r²SCAN, 3 runs (79 atoms): 215 to 237 s each on 16 vCPUs (AMD EPYC).", "a core hole of a slab in VASP, in PBEsol and then r²SCAN and then HSE06, 3 runs (79 atoms): 455 to 713 s each on 16 vCPUs (AMD EPYC)."]}